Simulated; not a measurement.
{"formula": "MnCo2", "space_group": "Cmcm", "property": "orbital make-up of the electronic states", "method": {"name": "r²SCAN, with Löwdin's projections of the states", "program": "our DFT code", "known_error": "In our tests on 61 crystals, our DFT code and VASP agreed within 0.05 eV on a centre and 1 point on a share nine times in ten, but another choice of orbitals often changes a share by 10 to 60% of itself, and typically moves a centre by 0.1 eV, or by 0.3 for an early metal's d and 0.7 for a metal's p."}, "notes": ["Our DFT code projects the states on free atoms' orbitals, made orthogonal by Löwdin's method, and our own script averages over energy, so counts and shares are approximate.", "A shell's centre is the mean energy of the middle 80% of its filled states, over all its element's atoms, and its marks are the means around their 10% and 90% points. Its count includes its share of the bonds, so a formally empty shell has one too.", "Energies are from the Fermi level, and states are counted down to −12 eV. A shell may have gaps between its marks, so its centre is a mean and needn't be a level. Weight in a distant band can pull a mark far out, and the centre too.", "Densities of states are of both spins, and are converged to about 5%, except beside narrow peaks and in dips. Those at the Fermi level are averaged over about 0.1 eV, so beside a steep edge they take in its tail.", "The rest of the states lies in shells that aren't named, such as most elements' outer s, or in no orbital, as between the atoms. Most metals' empty p shells aren't projected on, so their neighbours' counts and shares take in part of that weight.", "The remaining notes are on the crystal's structure and ground state.", "r²SCAN puts the magnetic metals Cr, Fe and Co too low in energy beside many of their compounds, so one that has been made can seem unstable, most of all where that element is among its competing phases.", "r²SCAN can give a metal moments that are too large, or that the real one lacks, and can choose the wrong order.", "r²SCAN's large moments on Mn made several metals' volumes over 5% too large in our tests."], "caution": "The crystal's structure or ground state is in some doubt; see the notes after the results.", "structure": {"cell": {"a": 2.848, "b": 12.211, "c": 4.041}, "sites": [["Mn", "4c", 0, 0.0811, 0.25], ["Co", "4c", 0, 0.4108, 0.25], ["Co", "4c", 0, 0.7544, 0.25]], "relaxed_in": "r²SCAN", "starting_structure": "a calculated one from the Alexandria database"}, "values": {"filled_shells": {"Mn 3d": {"electrons_per_atom": 5.8, "centre_eV": -2.15, "lower_mark_eV": -4.4, "upper_mark_eV": -0.8}, "Co 3d": {"electrons_per_atom": 7.7, "centre_eV": -2.72, "lower_mark_eV": -4.7, "upper_mark_eV": -1.0}}, "states_at_the_fermi_level_per_eV_per_atom": 0.44, "mean_states_per_eV_per_atom_in_ranges_from_the_fermi_level": {"−1.5 to 0 eV": 1.27, "−0.3 to 0 eV": 0.44, "0 to 0.3 eV": 0.48, "0 to 1.5 eV": 0.67}, "shares_at_the_fermi_level_percent": {"Co 3d": 64, "Mn 3d": 19, "the rest": 17}, "states_at_the_fermi_level_per_eV_per_atom_of_its_element": {"Mn 3d": 0.25, "Co 3d": 0.42}}, "ground_state": {"method": "r²SCAN", "program": "our DFT code", "energy_above_hull_meV_per_atom": 16, "magnetic_order": "ferromagnetic"}, "notes_on_the_results": {"notes": ["Within 1.5 eV of the Fermi level the density of states, per eV and atom and averaged over about 0.1 eV, is highest (2.30) at −1.15 eV. Within 1.5 eV of the Fermi level it is lowest (0.41) at −0.25 eV.", "The remaining notes are on the crystal's structure and ground state.", "The crystal's relaxation moved far from the starting structure.", "The crystal lies 16 meV per atom above another structure of this formula, one from our own calculations in space group Cmmm."]}, "run_times": {"this_property": ["Our DFT code, r²SCAN single point with density of states (6 atoms, 1,521 k-points, 9,216-point k-mesh for the density of states, spin-polarised): 81 s on 16 vCPUs (Intel Xeon)."]}}